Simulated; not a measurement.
{"formula": "V7Zn", "space_group": "R-3m", "property": "magnetic moments under pressure", "method": {"name": "r²SCAN, from cells of slightly less and more volume with the shape and atoms relaxed, at 0 K", "program": "dft", "known_error": "In our tests of r²SCAN on three strongly magnetic metals, the net moment's fall with pressure was within 12% of the measured one in two of them, but three times too small in YFe₂, and in 29 crystals whose d ln m/d ln V was 1 or more, another meta-GGA found no magnetic order in half, and typically differed by a factor of two in the rest."}, "caution": "The crystal's structure or ground state is in some doubt; see the notes after the results.", "structure": {"cell": {"a": 8.544, "c": 10.158}, "sites": [["V", "6c", 0, 0, 0.1232], ["V", "18h", 0.163, 0.837, 0.9567], ["V", "18h", 0.1648, 0.8352, 0.2052], ["Zn", "6c", 0, 0, 0.3761]], "relaxed_in": "r²SCAN", "starting_structure": "a calculated one from the Alexandria database"}, "values": {"log_moment_slope_with_log_volume": 25.0, "hydrostatic_bulk_modulus_GPa": 130}, "ground_state": {"method": "r²SCAN", "program": "dft", "energy_above_hull_meV_per_atom": 24, "magnetic_order": "ferrimagnetic", "kind_of_order_is_decided_in_this_method": false}, "notes_on_the_results": {"notes": ["With 2% less and more volume (steps of 0.02 in ln V), and the shape and atoms relaxed, in the same magnetic order, the pressure changes by +2.88 and −2.33 GPa, which is a bulk modulus of 130 GPa. Each 1% of volume changes a by 0.25% and c by 0.51%.", "The integral of the spin density's size, which is 0.46 μB per atom, changes by −54.54% when squeezed and by +45.33% when stretched, so d ln m/d ln V is 24.97. The net moment changes by −0.201 and +0.114 μB per formula unit.", "The remaining notes are on the crystal's structure and ground state.", "The magnetic order is undecided, since the lowest states are too close to rank with confidence. DFT often gives a metal weak moments that the real one lacks, so this one's may not be real."]}, "run_times": {"this_property": ["r²SCAN relaxation in a fixed cell, 9 runs (16 atoms, 500 k-points, spin-polarised): from 38 s to 1.9 min (both of those: 3 steps) on 16 vCPUs, summing to 8.8 min."]}}